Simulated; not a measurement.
{"formula": "Sr3Ag4In4", "space_group": "Immm", "property": "relaxed structure and formation energy", "method": {"name": "r²SCAN", "program": "dft", "known_error": "On alloys and other crystals with few anions or none in our tests, it missed measured formation enthalpies by 0.05 eV per atom and volumes by 1.5% on average. Its competing phases and elements may have used any of our builds. Put on one zero, their energies agreed within 0.13 meV per atom in nine of ten, but about one magnetic run in fifty ended in another state."}, "notes": ["A learned potential took the relaxation's first steps, and DFT finished it. No distortion of lower symmetry was looked for, except any that an order of spins or orbitals brings, so the crystal may be unstable against one.", "The hull is built from a list of measured and predicted phases of these elements, in the same method. Most of those were relaxed by a learned potential and then loosely by DFT, which in a few left the potential's cell as it was.", "In our tests the cohesive energies of 22 transition metals missed by 0.4 eV per atom on average, and a compound carries its elements' errors in proportion.", "The states at the Fermi level are averaged over about 0.1 eV.", "A label such as Sr1 counts that element's sites, in the structure's order.", "The formation energy is relative to fcc Sr (ferromagnetic in r²SCAN, unlike the real metal; the moments lower that metal by about 8 meV per Sr atom), fcc Ag and tetragonal In.", "Our list of phases has no other structure of this formula, so none was compared."], "structure": {"cell": {"a": 4.697, "b": 7.832, "c": 15.77}, "sites": [["Sr", "2a", 0, 0, 0], ["Sr", "4j", 0.5, 0, 0.3722], ["Ag", "4h", 0, 0.1837, 0.5], ["Ag", "4i", 0, 0, 0.2169], ["In", "8l", 0, 0.3057, 0.3293]], "relaxed_in": "r²SCAN", "before_relaxation": {"source": "a calculated one from the Alexandria database", "space_group": "Immm", "cell": {"a": 4.753, "b": 7.855, "c": 15.95}, "sites": [["Sr", "2a", 0, 0, 0], ["Sr", "4j", 0.5, 0, 0.3724], ["Ag", "4h", 0, 0.1851, 0.5], ["Ag", "4i", 0, 0, 0.2166], ["In", "8l", 0, 0.3047, 0.3291]]}}, "values": {"formation_energy_eV_per_atom": -0.39, "energy_above_hull_meV_per_atom": 41, "cohesive_energy_eV_per_atom": 2.8, "band_gap_eV": 0.0, "states_at_fermi_level_per_eV_per_atom": 0.42, "unenhanced_sommerfeld_coefficient_mJ_per_K2_per_mol_of_atoms": 0.99, "density_g_per_cm3": 6.6, "volume_Å3_per_atom": 26.37, "magnetic_order": "none", "dimensions_of_bonding": 3, "is_polar": false, "nearest_neighbours_Å": {"Ag–In": 2.86, "Sr–Ag": 3.39}, "neighbours": {"Sr1": "6 Ag (4 at 3.41 and 2 at 3.42 Å) and 8 In at 3.88 Å", "Sr2": "6 Ag (2 at 3.39 and 4 at 3.41 Å), 6 In (4 at 3.42 and 2 at 3.52 Å) and 1 Sr at 4.03 Å", "Ag1": "2 In at 2.86 Å, 1 Ag at 2.88 Å and 6 Sr at 3.41 Å", "Ag2": "6 In (4 at 2.89 and 2 at 2.98 Å) and 3 Sr (2 at 3.39 and 1 at 3.42 Å)", "In": "4 Ag (1 at 2.86, 2 at 2.89 and 1 at 2.98 Å), 1 In at 3.04 Å and 5 Sr (2 at 3.42, 1 at 3.52 and 2 at 3.88 Å) [2 more In at 3.54 Å]"}, "lowest_mixture_of_other_formulas": [{"formula": "SrIn2", "space_group": "P6_3/mmc", "share_of_atoms": 0.455, "formation_energy_eV_per_atom": -0.621, "structure_is_from": "the Materials Project"}, {"formula": "SrAg5", "space_group": "P6/mmm", "share_of_atoms": 0.364, "formation_energy_eV_per_atom": -0.181, "structure_is_from": "the Materials Project"}, {"formula": "SrAgIn", "space_group": "Imm2", "share_of_atoms": 0.182, "formation_energy_eV_per_atom": -0.459, "structure_is_from": "OQMD"}], "energy_above_that_mixture_meV_per_atom": 41}, "notes_on_the_results": {"notes": ["The relaxed crystal is itself among the listed phases, one from Alexandria.", "No lower state came from starting with parallel spins."]}, "run_times": {"relaxation_and_ground_state": ["The learned potential PET-MAD, first guess at the structure, which DFT may not use (11 atoms): 14 s on 4 vCPUs (AMD EPYC).", "r²SCAN single point, 4 runs (11 atoms): from 12 s (135 k-points, light settings) to 26 s (135 k-points, spin-polarised, light settings) on 4 vCPUs (AMD EPYC), summing to 77 s.", "r²SCAN single point (11 atoms, 384 k-points): 14 s on 16 vCPUs (AMD EPYC).", "r²SCAN relaxation, 2 runs (11 atoms, 4 steps): 10 s (135 k-points) and 22 s (384 k-points) on 16 vCPUs (AMD EPYC).", "r²SCAN single point with band energies (11 atoms, 160 k-points, bands at 175 k-points): 22 s on 16 vCPUs (AMD EPYC).", "Together these used 24 vCPU-minutes."]}}